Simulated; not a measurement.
{"material": "amorphous SiO₂/largely crystalline HfO₂ with an oxide layer of 75% Lu and 25% Sr", "family": "dipole layers between amorphous silica and largely crystalline hafnia", "design": {"dopant": "Lu", "codopant": "Sr", "share": 25}, "added_cations_1e14_per_cm2": {"Lu": 5.44, "Sr": 1.81}, "method": "Learned potentials made this structure. NEP89 quenched the two films, and PET-MAD relaxed them, and then, with every mass set to 25 u, melted the middle of the stack at 5000 K, held it at 3200 K for 4.5 ps, cooled it to 1400 K in 9 ps and then to 100 K, and relaxed it. r²SCAN at 500 eV (PAW, Γ point, dipole correction) then relaxed it for up to 12 steps, towards 0.12 eV/Å. Atoms tagged 0 stayed where the potentials put them, and those tagged 2 moved as one body. The undoped stacks' and crystalline oxides' values were calculated beforehand in the DFT code, with the same PAW files. A threshold shift is the vacuum step of a blank, which is the same stack with a layer of HfO₂, less this stack's.", "check_against_measurements": "This method missed its check: for six elements, differences between mean shifts were 0.32 V off, where 0.25 was allowed and predicting no change gives 0.44. That supports a large change's direction, and not its size. The other quantities are unchecked. No measured shift was compared for Lu. Measured with Sr alone, in other stacks: the most negative of five caps of unknown dose (Kirsch et al., Applied Physics Letters, 2008), whose shifts were 0.25 to 0.6 V in size (Sivasubramani et al., VLSI Symposium 2007).", "limits": "There is no silicon channel, gate metal or fixed charge, and the layer was put at the interface by hand. The potentials have no explicit long-range electrostatics. PET-MAD's energies favour large dipoles more than r²SCAN's do, so it probably exaggerates differences between layers. The slab's free faces can set its gap. The melt's height is fixed by an assumed volume for each oxide, which the added thickness mostly repeats.", "note": "This is one small glass. Its step scatters from glass to glass by 0.6 to 1.2 V, depending on the layer, so only the mean of many is a prediction. A state's shares are as the DFT code divides it among the atoms, and another division would give other shares.", "zero_of_the_shifts": "The blank only adds HfO₂ to HfO₂, which should shift nothing, yet its vacuum step lies 0.26 ± 0.05 V from that of the stack with no layer, for an unknown cause. So the zero of these shifts is unsure by about that much, and those from the blank were mostly more negative than the measured ones.", "threshold_shift_of_all_cells_V": {"mean": -0.418, "standard_error": 0.079, "cells": 126, "mean_from_the_stack_with_no_layer": -0.154}, "r2SCAN": {"vacuum_step_hafnia_less_silica_eV": -0.625, "slab_gap_eV": 4.487, "highest_filled_state_shares": {"O": 0.95, "Si": 0.0, "Hf": 0.05, "Lu": 0.0, "Sr": 0.0}, "lowest_empty_state_shares": {"O": 0.41, "Si": 0.0, "Hf": 0.59, "Lu": 0.0, "Sr": 0.0}, "threshold_shift_V": -0.924, "largest_force_left_eV_per_angstrom": 0.075, "dopants": {"Lu": {"effective_coordination_number": 4.95, "oxygen_bond_angstrom": 2.181, "share_of_its_oxygens_on_Si": 0.57, "share_of_its_oxygens_on_Hf": 0.52}, "Sr": {"effective_coordination_number": 5.56, "oxygen_bond_angstrom": 2.554, "share_of_its_oxygens_on_Si": 0.25, "share_of_its_oxygens_on_Hf": 0.92}}, "Si_O_Si_bridges": 40, "oxygens_on_one_Si": 16, "O_O_bonds": 0}, "structure_from_the_learned_potentials": {"cell_angstrom": [10.5, 10.5, 29.0], "elements": "O O Si O O O O O O O Si O O O Si Si O O Si Si O O Si Si O O Si O Si Si O Si Si Si Si Si O Si Si O Si O Si O O O O O Si O O O O O O Si O O O O O O O Si O O Si O O O O O Hf O O Hf O O O O O Hf Hf Hf O Hf O O O O Hf O O O Hf O O Hf Hf O O O O O O O Hf O O O Hf Hf Hf O O O O O O O O Hf O O O Hf Hf Hf O Hf O Hf O O Hf O O O O Hf Hf Hf O O O Lu O O Sr O Lu O O Lu O O O Lu Lu O Lu O Sr", "tags": "0101110100101101000010010111110001110000000001010000111101111101111110002112122122111122222122111122112112122111211221212211211212222112112212211111111111111111111", "positions_angstrom": [[8.918, 8.432, 8.264], [0.542, 0.429, 11.034], [9.775, 1.052, 7.03], [7.768, 9.967, 9.997], [9.98, 8.596, 10.525], [5.611, 0.424, 10.944], [4.837, 8.443, 7.862], [1.021, 8.708, 12.517], [6.283, 1.078, 8.478], [0.777, 1.049, 6.443], [7.338, 1.598, 14.514], [5.702, 6.305, 5.433], [7.155, 6.816, 17.224], [4.998, 6.578, 9.827], [7.134, 6.383, 6.306], [10.437, 9.592, 11.708], [3.78, 4.45, 5.178], [2.109, 9.531, 5.318], [1.842, 8.138, 6.159], [5.511, 2.351, 7.832], [4.847, 7.814, 16.102], [2.535, 3.349, 7.132], [4.111, 5.93, 5.829], [8.618, 3.42, 10.315], [6.579, 3.515, 7.609], [10.041, 7.754, 15.122], [0.35, 1.54, 9.885], [6.233, 6.089, 12.164], [6.188, 6.943, 15.89], [8.551, 8.564, 9.796], [4.159, 5.885, 7.453], [8.142, 3.76, 7.331], [2.794, 3.078, 8.701], [1.716, 4.061, 13.988], [4.959, 6.844, 11.388], [2.914, 4.528, 11.365], [8.94, 2.442, 6.731], [2.239, 0.499, 6.016], [9.228, 8.556, 6.673], [8.087, 7.658, 5.904], [5.133, 6.892, 8.296], [8.111, 5.044, 6.306], [3.501, 2.99, 5.868], [4.367, 2.756, 8.901], [4.866, 2.257, 6.358], [10.103, 2.815, 10.57], [2.849, 6.98, 5.51], [8.226, 4.655, 11.303], [3.508, 9.333, 8.191], [3.264, 0.193, 7.297], [6.653, 6.576, 7.848], [2.259, 8.384, 7.728], [7.747, 7.282, 10.426], [3.922, 3.435, 11.93], [3.203, 4.417, 14.555], [4.363, 9.93, 11.195], [0.204, 7.961, 6.216], [2.54, 4.339, 9.791], [7.562, 2.175, 10.47], [2.466, 7.187, 14.171], [3.514, 10.463, 12.405], [1.118, 2.62, 14.249], [8.663, 4.085, 8.842], [6.843, 0.789, 9.982], [3.565, 9.688, 9.769], [3.675, 5.961, 11.84], [7.877, 6.217, 11.668], [1.788, 1.943, 9.262], [1.595, 4.664, 12.402], [9.102, 10.183, 6.421], [2.8, 1.732, 5.085], [9.939, 0.973, 8.65], [10.348, 8.05, 23.488], [6.977, 10.228, 17.948], [5.226, 5.429, 20.308], [6.848, 2.803, 23.49], [2.524, 2.78, 19.033], [1.601, 4.096, 23.862], [3.348, 1.327, 22.101], [3.166, 5.499, 18.03], [10.346, 9.302, 21.904], [3.348, 2.801, 23.488], [6.727, 9.524, 19.77], [9.99, 8.88, 19.756], [8.901, 6.766, 12.753], [8.696, 0.829, 17.662], [8.598, 1.657, 23.915], [3.348, 6.578, 22.103], [6.849, 6.577, 22.102], [8.597, 9.346, 23.862], [8.598, 5.465, 22.39], [8.626, 10.408, 20.239], [10.349, 6.58, 22.099], [1.597, 1.655, 23.913], [9.867, 3.07, 15.275], [0.517, 4.97, 14.746], [8.112, 7.944, 19.758], [1.308, 6.366, 18.491], [3.348, 8.052, 23.49], [5.098, 1.655, 23.914], [1.49, 7.996, 19.786], [10.095, 2.144, 16.964], [10.348, 1.329, 22.102], [8.385, 4.385, 15.767], [8.168, 5.209, 20.188], [5.099, 6.905, 23.914], [0.49, 9.055, 16.56], [6.847, 9.301, 21.906], [10.347, 4.052, 21.908], [5.403, 8.018, 19.479], [3.504, 4.398, 19.717], [6.926, 3.516, 19.895], [6.85, 8.05, 23.489], [4.893, 2.066, 17.236], [5.02, 2.841, 19.944], [5.094, 4.096, 23.863], [8.595, 4.097, 23.864], [8.751, 2.086, 13.935], [6.848, 1.328, 22.103], [3.53, 10.108, 18.114], [8.6, 6.905, 23.915], [5.098, 0.215, 22.39], [10.354, 10.168, 18.245], [1.9, 0.084, 20.29], [3.348, 4.052, 21.905], [3.974, 1.468, 18.848], [6.748, 6.457, 19.271], [1.597, 0.216, 22.387], [4.984, 0.089, 20.257], [5.098, 5.466, 22.39], [5.097, 9.346, 23.863], [8.597, 0.216, 22.39], [6.848, 4.05, 21.907], [6.136, 2.698, 14.264], [3.16, 9.165, 19.819], [1.596, 9.346, 23.861], [0.051, 5.046, 17.745], [1.695, 5.228, 20.226], [3.348, 9.3, 21.905], [10.348, 2.801, 23.49], [8.441, 9.086, 14.364], [1.597, 5.466, 22.39], [1.597, 6.905, 23.915], [8.204, 2.302, 19.034], [9.157, 10.006, 15.965], [0.498, 6.731, 13.398], [7.15, 7.633, 14.805], [6.938, 0.042, 14.284], [0.104, 3.196, 19.388], [6.494, 4.58, 18.274], [2.576, 9.239, 13.779], [10.078, 7.618, 18.063], [4.882, 8.411, 11.707], [5.067, 4.3, 13.42], [5.573, 5.461, 15.417], [1.854, 7.512, 16.897], [9.22, 9.833, 12.724], [9.224, 6.168, 16.543], [6.347, 3.56, 16.457], [7.499, 1.735, 16.165], [3.31, 6.304, 15.895], [1.789, 10.002, 15.493], [5.2, 10.275, 16.275]]}, "structure_after_r2SCAN": {"cell_angstrom": [10.5, 10.5, 29.0], "elements": "O O Si O O O O O O O Si O O O Si Si O O Si Si O O Si Si O O Si O Si Si O Si Si Si Si Si O Si Si O Si O Si O O O O O Si O O O O O O Si O O O O O O O Si O O Si O O O O O Hf O O Hf O O O O O Hf Hf Hf O Hf O O O O Hf O O O Hf O O Hf Hf O O O O O O O Hf O O O Hf Hf Hf O O O O O O O O Hf O O O Hf Hf Hf O Hf O Hf O O Hf O O O O Hf Hf Hf O O O Lu O O Sr O Lu O O Lu O O O Lu Lu O Lu O Sr", "tags": "0101110100101101000010010111110001110000000001010000111101111101111110002112122122111122222122111122112112122111211221212211211212222112112212211111111111111111111", "positions_angstrom": [[8.918, 8.432, 8.264], [0.532, 0.433, 11.027], [9.775, 1.052, 7.03], [7.743, 9.934, 9.99], [9.97, 8.599, 10.54], [5.6, 0.42, 10.938], [4.837, 8.443, 7.862], [1.023, 8.741, 12.528], [6.283, 1.078, 8.478], [0.777, 1.049, 6.443], [7.303, 1.641, 14.538], [5.702, 6.305, 5.433], [7.108, 6.913, 17.182], [5.002, 6.571, 9.822], [7.134, 6.383, 6.306], [10.428, 9.603, 11.718], [3.78, 4.45, 5.178], [2.109, 9.531, 5.318], [1.842, 8.138, 6.159], [5.511, 2.351, 7.832], [4.815, 7.893, 16.02], [2.535, 3.349, 7.132], [4.111, 5.93, 5.829], [8.611, 3.402, 10.309], [6.579, 3.515, 7.609], [9.991, 7.812, 15.11], [0.35, 1.546, 9.884], [6.209, 6.094, 12.152], [6.161, 7.015, 15.834], [8.549, 8.544, 9.802], [4.159, 5.885, 7.453], [8.142, 3.76, 7.331], [2.794, 3.078, 8.701], [1.687, 4.085, 13.996], [4.936, 6.849, 11.38], [2.896, 4.537, 11.365], [8.94, 2.442, 6.731], [2.239, 0.499, 6.016], [9.228, 8.556, 6.673], [8.087, 7.658, 5.904], [5.133, 6.892, 8.296], [8.111, 5.044, 6.306], [3.501, 2.99, 5.868], [4.367, 2.756, 8.901], [4.866, 2.257, 6.358], [10.108, 2.828, 10.562], [2.849, 6.98, 5.51], [8.157, 4.618, 11.284], [3.508, 9.333, 8.191], [3.264, 0.193, 7.297], [6.653, 6.576, 7.848], [2.259, 8.384, 7.728], [7.748, 7.248, 10.403], [3.92, 3.461, 11.93], [3.168, 4.45, 14.57], [4.349, 9.931, 11.191], [0.204, 7.961, 6.216], [2.53, 4.344, 9.782], [7.586, 2.137, 10.453], [2.444, 7.197, 14.16], [3.493, 10.471, 12.391], [1.094, 2.644, 14.274], [8.663, 4.085, 8.842], [6.836, 0.768, 9.979], [3.553, 9.683, 9.766], [3.635, 5.986, 11.808], [7.852, 6.185, 11.651], [1.788, 1.941, 9.254], [1.58, 4.664, 12.401], [9.102, 10.183, 6.421], [2.8, 1.732, 5.085], [9.939, 0.973, 8.65], [10.293, 8.191, 23.483], [6.943, 10.277, 17.938], [5.175, 5.554, 20.306], [6.792, 2.943, 23.486], [2.457, 2.936, 19.012], [1.545, 4.236, 23.857], [3.292, 1.468, 22.096], [3.134, 5.634, 18.046], [10.291, 9.442, 21.9], [3.293, 2.942, 23.484], [6.66, 9.637, 19.773], [9.919, 8.969, 19.758], [8.899, 6.7, 12.721], [8.652, 0.897, 17.707], [8.543, 1.797, 23.91], [3.292, 6.719, 22.098], [6.794, 6.718, 22.097], [8.541, 9.486, 23.858], [8.543, 5.606, 22.385], [8.572, 10.531, 20.205], [10.294, 6.72, 22.094], [1.542, 1.795, 23.908], [9.848, 3.108, 15.296], [0.493, 5.004, 14.742], [8.044, 8.054, 19.758], [1.261, 6.481, 18.496], [3.293, 8.192, 23.485], [5.042, 1.796, 23.909], [1.427, 8.134, 19.778], [10.043, 2.208, 16.995], [10.292, 1.469, 22.097], [8.369, 4.424, 15.804], [8.093, 5.33, 20.168], [5.043, 7.046, 23.91], [0.435, 9.132, 16.556], [6.792, 9.441, 21.901], [10.292, 4.193, 21.903], [5.343, 8.135, 19.456], [3.448, 4.522, 19.726], [6.842, 3.646, 19.898], [6.794, 8.191, 23.484], [4.854, 2.171, 17.267], [4.941, 2.96, 19.955], [5.038, 4.236, 23.858], [8.539, 4.238, 23.86], [8.718, 2.131, 13.961], [6.793, 1.469, 22.098], [3.485, 10.222, 18.112], [8.545, 7.045, 23.91], [5.042, 0.355, 22.385], [10.315, 10.236, 18.246], [1.883, 0.258, 20.273], [3.292, 4.192, 21.9], [3.886, 1.596, 18.855], [6.68, 6.58, 19.244], [1.541, 0.356, 22.382], [4.933, 0.219, 20.248], [5.042, 5.606, 22.385], [5.042, 9.486, 23.858], [8.541, 0.357, 22.385], [6.792, 4.191, 21.902], [6.103, 2.74, 14.286], [3.097, 9.299, 19.819], [1.541, 9.486, 23.856], [0.053, 5.123, 17.728], [1.638, 5.36, 20.227], [3.293, 9.44, 21.9], [10.293, 2.942, 23.486], [8.403, 9.162, 14.378], [1.542, 5.606, 22.385], [1.541, 7.046, 23.91], [8.092, 2.427, 19.0], [9.113, 10.079, 15.969], [0.468, 6.773, 13.412], [7.126, 7.671, 14.731], [6.893, 0.089, 14.286], [0.047, 3.314, 19.393], [6.388, 4.7, 18.274], [2.586, 9.254, 13.812], [10.015, 7.688, 18.068], [4.882, 8.415, 11.693], [5.039, 4.328, 13.446], [5.551, 5.519, 15.404], [1.799, 7.588, 16.868], [9.206, 9.856, 12.725], [9.202, 6.23, 16.542], [6.351, 3.634, 16.486], [7.44, 1.765, 16.185], [3.277, 6.351, 15.909], [1.718, 10.062, 15.47], [5.161, 10.383, 16.315]]}, "run_times": ["melt and quench of 2 cells with the learned potential PET-MAD, 64 runs (163 atoms): 2,035 to 5,457 s each on 4 vCPUs (AMD EPYC, Intel Xeon).", "r²SCAN relaxation, 127 runs (163 atoms): 138 to 1,285 s each on 16 vCPUs (AMD EPYC, Intel Xeon).", "HSE06 single point, 4 runs (163 atoms): 678 to 1,212 s each on 16 vCPUs (Intel Xeon)."]}